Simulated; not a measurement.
{"formula": "NH4(HF)4F", "space_group": "I4_1/a", "property": "relaxed structure and formation energy", "method": {"name": "r²SCAN+rVV10", "program": "dft", "known_error": "On molecular and organic crystals with hydrogen in our tests, none with a Hubbard U, it put 14 formation energies 0.1 eV per atom below their measured enthalpies, and made volumes 5% too small, on average. Its competing phases and elements may have used any of our builds. Put on one zero, their energies agreed within 0.13 meV per atom in nine of ten, but about one magnetic run in fifty ended in another state."}, "notes": ["The hull is built from a list of measured and predicted phases of these elements, in the same method. Most of those were relaxed by a learned potential and then loosely by DFT, which in a few left the potential's cell as it was.", "The formation energy leaves out zero-point energy, which matters with so much hydrogen, and in our tests those of compounds rich in N–H bonds lay 0.06 to 0.19 eV per atom below their measured enthalpies.", "The cohesive energy is relative to free atoms, and not to free molecules.", "A label such as H1 counts that element's sites, in the structure's order.", "The formation energy is relative to N₂ molecules, H₂ molecules and F₂ molecules.", "Our list of phases has no other structure of this formula, so none was compared.", "In a crystal of molecules, the gap in r²SCAN+rVV10 was typically 35 to 45% narrower than by G₀W₀ in our tests."], "structure": {"origin_choice": 2, "cell": {"a": 6.221, "c": 13.113}, "sites": [["N", "4a", 0, 0.25, 0.125], ["H", "16f", 0.0973, 0.1566, 0.1697], ["H", "16f", 0.1265, 0.1097, 0.6912], ["F", "4b", 0, 0.25, 0.625], ["F", "16f", 0.2091, 0.0144, 0.735]], "relaxed_in": "r²SCAN+rVV10", "before_relaxation": {"source": "a measured one from the Crystallography Open Database", "space_group": "I4_1/a", "origin_choice": 2, "cell": {"a": 6.493, "c": 13.22}, "sites": [["N", "4a", 0, 0.25, 0.125], ["H", "16f", 0.055, 0.159, 0.165], ["H", "16f", 0.137, 0.076, 0.694], ["F", "4b", 0, 0.25, 0.625], ["F", "16f", 0.198, 0.0047, 0.7261]]}}, "values": {"formation_energy_eV_per_atom": -1.407, "energy_above_hull_meV_per_atom": 3, "cohesive_energy_eV_per_atom": 3.4, "band_gap_eV": 8.22, "gap_is_direct": true, "least_direct_gap_eV": 8.22, "density_g_per_cm3": 1.53, "volume_Å3_per_atom": 9.06, "magnetic_order": "none", "dimensions_of_bonding": 0, "is_polar": false, "nearest_neighbours_Å": {"H–F": 0.97, "N–H": 1.02}, "neighbours": {"N": "4 H at 1.02 Å", "H1": "1 N at 1.02 Å, facing 1 F at 1.82 Å (N–H···F 173°)", "H2": "1 F at 0.97 Å, facing 1 F at 1.46 Å (F–H···F 179°)", "F1": "4 H at 1.46 Å", "F2": "1 H at 0.97 Å"}, "lowest_mixture_of_other_formulas": [{"formula": "NH4(HF)3F", "space_group": "R3c", "share_of_atoms": 0.857, "formation_energy_eV_per_atom": -1.365, "structure_is_from": "the Materials Project"}, {"formula": "HF", "space_group": "Cmc2_1", "share_of_atoms": 0.143, "formation_energy_eV_per_atom": -1.678, "structure_is_from": "our own calculations"}], "energy_above_that_mixture_meV_per_atom": 3}, "measured": ["Measured at an unlisted temperature: a = 6.493 Å and c = 13.220 Å (Zeitschrift für Naturforschung B 39, 290, 1984; COD 7222627). The relaxed volume is 8.9% smaller. In the measured cell, the relaxed fractional coordinates put every atom but H within 0.16 Å of its measured place, and every H within 0.29 Å. A measured place of H is often rough, above all where it was found with X-rays, which hardly see H and put it too near the atom that it is bonded to.", "Measured: volume 9.95 Å³/atom (diffraction)."], "notes_on_the_results": {"notes": ["DFT reaches this structure both by itself and after a learned potential has taken the relaxation's first steps. No distortion of lower symmetry was looked for, except any that an order of spins or orbitals brings, so the crystal may be unstable against one.", "Its volume ends 9% smaller than in the measured structure from which it began. The calculation leaves out thermal and zero-point expansion.", "The strongest bonds, judged by their lengths, form separate NH₄ and HF groups and single F atoms, and the shortest contact between those is H–F at 1.46 Å. Between atoms other than H it is F–F at 2.43 Å.", "The relaxed crystal is itself among the listed phases, one from the Materials Project, and the Materials Project or the COD lists a sample in its space group.", "No moments survive from a start with parallel spins.", "The band gap is direct, at Γ. The valence bands are as high at the zone-boundary point k = (0, 0, 1), to within 0.01 eV. Here k is in the reciprocal axes of the conventional cell."]}, "run_times": {"relaxation_and_ground_state": ["r²SCAN+rVV10 single point, 2 runs (28 atoms, 32 k-points, spin-polarised): 7 to 8 s each on 4 vCPUs (AMD EPYC).", "r²SCAN+rVV10 relaxation, 4 runs (28 atoms): from 7 s (32 k-points, 9 steps) to 8 s (32 k-points, 6 steps) on 16 vCPUs, summing to 30 s.", "r²SCAN+rVV10 single point with band energies (28 atoms, 36 k-points, bands at 49 k-points): 5 s on 16 vCPUs (AMD EPYC).", "r²SCAN+rVV10 single point with band energies (28 atoms, 36 k-points, bands at 6 k-points): 7 s on 4 vCPUs (AMD EPYC).", "Together these used 11 vCPU-minutes."]}}